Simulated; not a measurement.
{"fragment": "cyclo[CCHCHCHCH]", "formula": "C5H4", "face": "HfN(100)", "about": "Part of a network of reactions for the thermal atomic layer deposition of HfN on itself. The slab was cut from the crystal at rev-vdW-DF2's lattice (a = 4.529 Å), and is 6.9 Å thick, with its lowest 50% of atoms held and Hf and N outermost. In rev-vdW-DF2 it had the lowest surface energy of 6 endings with the film's own formula, of 6 low-index faces that aren't polar, each in its smallest cell. In rev-vdW-DF2's tests of this slab with Cl, CO and an adatom, a finer k-mesh than the energies' moved an energy of adsorption by up to 0.02 eV (1.1%), a wider cell (where the site was the same) by 0.01 eV (0.6%), and more held layers by 0.07 eV (3.0%), where the percentages are of those energies' mean size. Its low work function can bring the program's warning of density in the vacuum, but 7.5 Å more vacuum moved the energies of NH₃, NH₂ and Br by at most 0.001 eV (0.1% of their binding). Vibrations are taken on a rigid slab, so by the reduced mass the stretch of a bond to one of its N, other than H's, can be a quarter or more too low.", "method": "Plane-wave PAW DFT. rev-vdW-DF2 made the structures and vibrations, from starts that learned potentials proposed, and r²SCAN+rVV10, optB88-vdW and RPBE are single points on those structures. optB88-vdW is close kin to rev-vdW-DF2, so their agreement shows little, and RPBE has no dispersion, so it binds large fragments too weakly. A star marks what is adsorbed. Each fragment is alone in its cell on a clean face, where a film that grows is crowded and rough. Energies are electronic, with no zero-point energy unless they say so. The slab is Hf40N40, with its lowest 40 atoms held, in a cell of 1.03 nm² by 22.5 Å, with a dipole correction. Its k-mesh is 2×2 shifted for structures and 3×3 for energies, which are extrapolated from a Gaussian smearing of 0.2 eV. Each energy had a search for lower electronic states. rev-vdW-DF2's also tested for a magnet, and the other methods have spin only where it found one. Free molecules and solids were relaxed in rev-vdW-DF2 too, in cells and meshes of their own, and each method has one cutoff for them and the slab. Atoms count as bonded within 1.22 times the sum of their covalent radii plus 0.1 Å, and hollows of different stacking aren't told apart. Wavenumbers are with the slab held still, so by the reduced mass the stretch of a bond to one of its atoms is too low, by up to about half where that atom is much the lighter.", "search": "The learned potential PET-MAD relaxed 112 starts, which were made by docking it at random sites. It then tried 96 changes to the lowest. Another learned potential relaxed 144 more starts. DFT relaxed 2 of the proposed structures.", "known_errors": ["Against 9 binding energies of H, O and small molecules on Ru, Rh and Ir, derived from measurements, the mean absolute error was 0.33 eV (29% of the mean size) in rev-vdW-DF2, 0.49 (43%) in r²SCAN+rVV10, 0.33 (29%) in optB88-vdW and 0.29 (25%) in RPBE. In rev-vdW-DF2, all of them were too strong. RPBE's error is mostly that of NH₃ and two alkanes, which it binds too weakly or not at all. In rev-vdW-DF2, 7 differences between them of over 0.2 eV (0.61 on average) were 25% off, and 100% had the right sign. So rev-vdW-DF2 missed our pass mark (0.2 eV and 25%, with differences under 50% off and 85% right in sign). Trends between faces are barely tested. No measured case had a halogen, a precursor or a large ligand, or was on Mo or a compound.", "A random 75 early fragments were searched again, about three times as hard and from another seed. In rev-vdW-DF2 that found a state over 0.1 eV lower (3% of a mean formation energy) in 6 of them, by at most 0.8 eV. The larger ones among them had had about 50 to 65 starts on PET-MAD, where later ones have 112."], "formation_energy_eV": {"reaction": "5 CH4(g) → cyclo[CCHCHCHCH]* + 8 H2(g)", "rev-vdW-DF2": 4.76, "r²SCAN+rVV10": 5.09, "optB88-vdW": 4.54, "RPBE": 6.24, "range": "1.70 eV, 33% of their mean size (0.55 eV without RPBE)", "signs": "agree"}, "in_rev-vdW-DF2": {"bonded": "C to 1 Hf (×3)", "bonds_to_the_slab_Å": {"C1–Hf(s)": [2.29], "C2–Hf(s)": [2.62], "C8–Hf(s)": [2.63]}, "own_bonds_Å": {"C1–C2": 1.44, "C2–H3": 1.1, "C2–C4": 1.44, "C4–H5": 1.09, "C4–C6": 1.41, "C6–H7": 1.09, "C1–C8": 1.44, "C6–C8": 1.44, "C8–H9": 1.1}, "bader_charge_e": -1.19, "bader_charges_e": {"C1": -0.43, "C2": -0.23, "H3": -0.01, "C4": -0.15, "H5": 0.02, "C6": -0.15, "H7": 0.02, "C8": -0.23, "H9": -0.01}, "work_function_eV": {"clean": 2.87, "with_it": 3.45}, "d_band_centre_of_the_bonded_atoms_when_clean_eV": 1.44, "largest_move_of_a_slab_atom_Å": 0.27, "wavenumbers_cm-1": "81 113 128 183 258 344 581 639 655 724 737 803 823 833 978 989 1027 1089 1114 1243 1296 1342 1388 2983 2989 3076 3093", "poses_and_their_eV_above_it_on_the_structures_mesh": [["C to 1 Hf (×3)", 0.0], ["C to 2 Hf; C to 1 Hf (×4)", 0.15]], "structure_Å": "C1 0.00 0.00 2.11; C2 1.40 0.26 2.31; H3 2.16 -0.53 2.46; C4 1.62 1.65 2.58; H5 2.56 2.11 2.89; C6 0.36 2.29 2.58; H7 0.17 3.32 2.89; C8 -0.62 1.28 2.32; H9 -1.71 1.42 2.46; Hf(s) -0.48 -0.96 0.09; Hf(s) 2.52 0.08 -0.05; Hf(s) -1.45 2.07 -0.05"}, "run_times": ["a search for a fragment's poses with the learned potential PET-MAD (89 atoms): 424 s on 16 vCPUs (AMD EPYC).", "relaxations with a learned potential, and not DFT (89 atoms): 16 s on one shared H100.", "rev-vdW-DF2 relaxation of a slab, 3 runs (80 to 89 atoms): 41 to 117 s each on 16 vCPUs (AMD EPYC).", "rev-vdW-DF2 single point on a slab, with a search for lower electronic states, 3 runs (80 to 89 atoms): 29 to 958 s each on 16 vCPUs (AMD EPYC, Intel Xeon).", "r²SCAN+rVV10 single point on a slab, with a search for lower electronic states, 2 runs (80 to 89 atoms): 346 to 399 s each on 16 vCPUs (Intel Xeon).", "optB88-vdW single point on a slab, with a search for lower electronic states, 2 runs (80 to 89 atoms): 137 to 164 s each on 16 vCPUs (Intel Xeon).", "RPBE single point on a slab, with a search for lower electronic states, 2 runs (80 to 89 atoms): 51 to 73 s each on 16 vCPUs (AMD EPYC).", "rev-vdW-DF2 force constants of an adsorbate by finite differences in the DFT code, 2 runs (89 atoms): 385 to 989 s each on 16 vCPUs (AMD EPYC, Intel Xeon)."]}